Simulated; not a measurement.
{"formula": "Cs2ThBr8", "space_group": "C2/m", "property": "one free layer's structure and bands, and the energy to peel it off the crystal", "method": {"name": "r²SCAN+rVV10, with HSE06 for the gap that is marked so", "program": "dft", "known_error": "In our tests its exfoliation energies lay within the wide scatter of measurements for three crystals and 35% under the one measurement for a fourth, the gaps of 11 monolayers were on average a fifth narrower than tunnelling spectra give on a substrate (which itself narrows them), and the ionisation energies of three dichalcogenides were within 0.15 eV of the usual values on a substrate, so that with the narrow gaps their affinities came out 0.4 to 0.6 eV too large, while wide-gap BN's ionisation energy was 1.5 eV too small. Those tests were all without HSE06."}, "notes": ["Here k is in the reciprocal vectors of the layer's cell.", "The layer's other figures leave out spin–orbit coupling.", "The shortest contact between the crystal's layers is Br–Br.", "The layer was relaxed with about 14 Å of vacuum between its images, keeping its symmetry, and wasn't tested for distortions or unstable vibrations. Its cell is converged to about 0.3% by its stress, with any steps made between relaxations in fixed cells.", "The space group and the ground state are the bulk crystal's, as are the sizes of the errors in the later notes, though their warnings about the method hold for the layer too.", "The remaining notes are on the crystal's structure and ground state.", "The gap of a halide in r²SCAN+rVV10 is typically 25 to 35% too narrow, by our tests."], "caution": "Some of these results are doubtful; see the notes after them.", "structure": {"free_layer": {"layer_group_in_its_standard_setting": "p112/m", "cell": {"a": 8.649, "b": 10.762, "gamma": 105.64}, "columns": ["element", "x", "y", "height_Å"], "atoms": [["Cs", 0.4026, 0.7899, 0.0], ["Cs", 0.5975, 0.2101, 0.0], ["Th", 0.0, 0.0, 0.0], ["Br", 0.2485, 0.0306, -1.925], ["Br", 0.7515, 0.9694, -1.925], ["Br", 0.0249, 0.2723, 0.0], ["Br", 0.3615, 0.4364, 0.0], ["Br", 0.6385, 0.5636, 0.0], ["Br", 0.9751, 0.7277, 0.0], ["Br", 0.2485, 0.0306, 1.925], ["Br", 0.7515, 0.9694, 1.925]], "relaxed_in": "r²SCAN+rVV10"}, "bulk_crystal": {"cell": {"a": 11.629, "b": 11.001, "c": 8.742, "beta": 120.1}, "sites": [["Cs", "4i", 0.2149, 0, 0.614], ["Th", "2a", 0, 0, 0], ["Br", "4i", 0.279, 0, 0.2548], ["Br", "4i", 0.4348, 0, 0.0715], ["Br", "8j", 0.0285, 0.1748, 0.7815]], "relaxed_in": "r²SCAN+rVV10", "starting_structure": "a calculated one from the Alexandria database"}}, "values": {"exfoliation_energy_meV_per_Å2": 6.9, "exfoliation_energy_meV_per_atom": 56, "exfoliation_energy_from_a_better_stacking_meV_per_Å2": 9.2, "layer_band_gap_eV": 2.68, "layer_gap_is_direct": null, "layer_least_direct_gap_eV": 2.73, "layer_least_direct_gap_at": "a point near k = (0.4, −0.08)", "layer_band_gap_hse06_eV": 3.47, "layer_band_gap_with_spin_orbit_eV": 2.62, "layer_ionisation_energy_eV": 7.32, "layer_electron_affinity_eV": 4.64, "layer_magnetic_order": "none", "layer_thickness_between_outermost_nuclei_Å": 3.85, "layer_strain_when_freed_percent": {"least": -1.1, "greatest": 3.0}, "layer_spacing_in_the_crystal_Å": 5.5, "shortest_contact_between_layers_Å": 3.75}, "ground_state": {"method": "r²SCAN+rVV10", "program": "dft", "energy_above_hull_meV_per_atom": 89, "magnetic_order": "none"}, "notes_on_the_results": {"notes": ["By an estimate from runs of rigid layers, the crystal would gain 2.2 meV/Å² by sliding its layers to another stacking.", "The layer's gap comes out indirect, with its valence top at Γ and its conduction bottom at k = (0.5, 0), but by under 0.1 eV, too little for the method to settle.", "In HSE06, by the DFT code, at the same positions and without spin–orbit coupling, the layer's gap is 3.47 eV, direct or nearly so. The crystal's gap in HSE06 is 3.25 eV.", "In the DFT code's r²SCAN+rVV10, the layer's gap is 2.62 eV with spin–orbit coupling and 2.68 eV without."]}, "run_times": {"this_property": ["r²SCAN+rVV10 single point, 8 runs (11 atoms): from 23 s (45 k-points) to 33 s (6 k-points, cell with vacuum) on 4 vCPUs (Intel Xeon), summing to 3.7 min.", "r²SCAN+rVV10 single point, 85 runs (11 atoms, 45 k-points): 3 to 18 s each on 16 vCPUs, summing to 13 min.", "r²SCAN+rVV10 relaxation in a fixed cell, 6 runs (11 atoms, 9 k-points, cell with vacuum): from 10 s to 52 s (both of those: 5 steps) on 16 vCPUs, summing to 2.2 min.", "r²SCAN+rVV10 single point with band energies, 4 runs (11 atoms, cell with vacuum): from 13 s (8 k-points, bands at 29 k-points) to 37 s (8 k-points, bands at 47 k-points) on 16 vCPUs, summing to 97 s.", "HSE06 single point with band energies (11 atoms, 4 k-points, bands at 3 k-points, cell with vacuum): 21 s on 32 vCPUs (Intel Xeon).", "HSE06 single point with band energies (11 atoms, 3×3×3 k-mesh, bands at 4 k-points): 25 s on 16 vCPUs (Intel Xeon).", "r²SCAN+rVV10+SOC single point with band energies (11 atoms, 6 k-points, bands at 13 k-points, cell with vacuum): 39 s on 16 vCPUs (Intel Xeon).", "Together these used 5.3 vCPU-hours."]}}